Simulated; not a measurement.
{"material": "amorphous Al₅₂Hf₄₈ oxynitride with 11% N", "family": "amorphous high-κ oxides", "design": {"base": "Hf", "second": "Al", "second_percent": 52, "third": null, "third_percent": 0, "fourth": null, "fourth_percent": 0, "nitrogen": 11}, "nominal_atomic_percent": {"Al": 19.63, "Hf": 18.12, "N": 6.85, "O": 55.41}, "method": "One cell of this glass, which learned potentials quenched from the melt and DFT then relaxed. One cell's values scatter about the glass's. Springs kept the hot anions from pairing. So fast a quench leaves more disorder than a real glass has, and the composition may really crystallise or unmix. VASP then calculated the cells in r²SCAN+rVV10 at one k-point, without spin. A cell counts as relaxed if no force is over 0.15 eV/Å. A learned potential proposes how the ions follow a strain or a field, and directions in which it slides are pinned. That can leave one cell's modulus a fifth too high. The moduli are Voigt's averages, an upper bound. Neighbours are counted within 1.32 times the cation's usual distance to its three nearest anions, and their means are over the cations. The mean bond length averages each kind of bond's median. The formation energy is from the elements' crystals and molecules, whose runs had their own cutoff and k-meshes, with no correction. The electrons' responses are plain r²SCAN's. The spectrum is of independent electrons on a finer mesh, with the empty bands raised by HSE06's shift. Tauc's line is fitted where α is 30,000 to 200,000 per cm, and no gap is given where it ends well below the cells' lowest transitions. The index is at 633 nm, from ε∞ in a finite field, with that spectrum's dispersion.", "check_against_measurements": {"summary": "Against measurements on dense films and bulk glasses of oxides and oxynitrides, this method's mean error, and its root-mean-square error in a change, were: density 1% low and 5% (45 cases); Young's modulus 18% low and 21% (29 cases); index 1% high and 3% (34 cases); dielectric constant κ 3% low and 37% (76 cases); Tauc gap 13% low and 23% (31 cases, and 1 with no value). Over amorphous materials of all sorts, they were 1% high and 2% for 50 bond lengths, and 1% high and 13% for 53 coordination numbers. No formation energy or thermal conductivity was compared.", "properties": {"density": {"bar": "met", "least_change_taken_as_resolved": "12%"}, "Young's modulus": {"bar": "missed, with an error in a change of 21% (23% among films), against a bar of 11% and 64% for predicting no change", "least_change_taken_as_resolved": "26%"}, "refractive index": {"bar": "missed, with an error in a change of 4.1% among films, against a bar of 3.5% and 19% for predicting no change", "least_change_taken_as_resolved": "7%"}, "dielectric constant κ": {"bar": "missed, with an error in a change of 37% (45% among films), against a bar of 15% and 90% for predicting no change", "least_change_taken_as_resolved": "57%"}, "Tauc gap": {"bar": "missed, with an error in a change of 23%, against a bar of 9% and 39% for predicting no change", "least_change_taken_as_resolved": "26%"}, "mean bond length": {"bar": "missed, with an error in a change of 2.7% among films, against a bar of 2% and 22% for predicting no change", "least_change_taken_as_resolved": "4%"}, "mean coordination number": {"bar": "missed, with an error in a change of 13% (15% among films), against a bar of 10% and 69% for predicting no change", "least_change_taken_as_resolved": "17%"}}}, "atoms_in_the_cell": {"Al": 19, "Hf": 18, "N": 7, "O": 54}, "density_g_per_cm3": 6.53, "youngs_modulus_gpa": 146.43, "mean_coordination": 5.27, "mean_bond_length_angstrom": 1.987, "formation_energy_ev_per_atom": -3.212, "static_dielectric_constant": 12.594, "refractive_index": 1.937, "tauc_gap_ev": 5.004, "bulk_modulus_gpa": 118.749, "shear_modulus_gpa": 56.559, "electronic_dielectric_constant": 3.65, "hse06_gap_between_levels_at_gamma_ev": 4.662, "failures": [], "structure_from_the_learned_potential": {"cubic_cell_side_angstrom": 10.614, "positions_angstrom": {"Al": [[7.8, 1.722, 9.942], [2.566, 9.445, 0.919], [1.013, 5.841, 3.937], [9.827, 6.823, 2.181], [6.666, 4.582, 10.34], [9.978, 7.079, 9.399], [4.755, 9.455, 2.624], [10.456, 5.473, 7.462], [0.367, 8.865, 7.455], [9.755, 3.622, 10.095], [8.098, 3.766, 2.011], [4.055, 2.308, 5.26], [2.459, 4.912, 8.302], [10.066, 1.413, 7.48], [1.598, 3.372, 5.696], [5.87, 7.586, 0.181], [0.961, 5.4, 0.615], [0.291, 3.193, 2.744], [6.992, 1.277, 6.866]], "Hf": [[3.144, 8.086, 8.177], [0.326, 0.147, 9.871], [7.61, 9.84, 1.255], [7.587, 1.19, 3.868], [5.457, 3.475, 7.968], [2.594, 8.588, 4.61], [8.109, 9.254, 8.289], [5.133, 10.244, 9.616], [4.188, 5.795, 5.518], [9.189, 8.509, 4.654], [6.685, 6.686, 2.888], [9.292, 3.735, 5.225], [5.1, 1.772, 1.914], [5.382, 9.52, 6.255], [3.161, 3.067, 10.313], [3.027, 1.163, 7.812], [10.572, 0.027, 2.856], [7.35, 6.204, 7.176]], "N": [[9.019, 5.363, 6.366], [3.958, 9.939, 7.77], [8.069, 3.43, 0.203], [2.202, 4.88, 10.078], [5.082, 1.867, 6.701], [6.004, 8.32, 1.871], [0.627, 4.129, 4.295]], "O": [[1.854, 1.542, 9.641], [8.762, 0.687, 2.072], [8.421, 5.536, 2.398], [0.957, 1.631, 2.953], [0.764, 9.276, 4.1], [6.29, 0.065, 2.693], [9.021, 8.5, 2.242], [2.429, 1.769, 5.934], [6.368, 5.994, 0.704], [3.508, 6.128, 7.668], [4.599, 1.705, 3.764], [6.461, 0.85, 0.238], [0.908, 10.142, 1.11], [8.645, 0.473, 7.306], [4.565, 8.113, 9.746], [6.436, 10.461, 8.064], [9.136, 10.542, 4.375], [4.325, 1.415, 9.406], [10.282, 6.715, 0.434], [4.226, 7.824, 6.061], [1.012, 6.042, 2.224], [8.774, 0.133, 10.133], [1.285, 4.6, 7.016], [6.786, 5.07, 8.686], [1.861, 8.688, 6.576], [0.587, 7.02, 8.052], [9.929, 2.105, 9.165], [0.118, 3.801, 1.033], [10.144, 8.954, 9.12], [6.685, 2.858, 2.573], [5.162, 3.695, 10.103], [4.348, 9.636, 4.388], [3.459, 2.769, 1.57], [4.129, 10.425, 1.074], [5.183, 5.939, 3.819], [2.159, 9.13, 9.795], [10.031, 5.044, 9.129], [7.457, 7.593, 4.488], [9.132, 3.002, 3.233], [3.359, 3.378, 8.127], [9.459, 8.652, 6.603], [10.183, 6.88, 4.011], [6.967, 8.869, 10.1], [6.73, 8.173, 7.059], [7.129, 2.351, 8.389], [8.397, 7.181, 8.671], [3.027, 8.672, 2.462], [10.504, 2.574, 6.288], [0.716, 0.155, 7.772], [7.757, 2.448, 5.521], [2.407, 6.592, 4.636], [5.794, 4.961, 6.452], [6.756, 0.104, 5.405], [3.333, 3.974, 5.273]]}}, "structure_relaxed_by_dft": {"cubic_cell_side_angstrom": 10.603, "positions_angstrom": {"Al": [[7.778, 1.721, 9.933], [2.549, 9.437, 0.921], [1.007, 5.841, 3.942], [9.821, 6.816, 2.183], [6.659, 4.57, 10.33], [9.969, 7.069, 9.391], [4.74, 9.458, 2.624], [10.452, 5.47, 7.455], [0.365, 8.861, 7.448], [9.752, 3.621, 10.078], [8.107, 3.76, 2.004], [4.056, 2.301, 5.255], [2.47, 4.904, 8.29], [10.06, 1.41, 7.466], [1.595, 3.365, 5.695], [5.87, 7.569, 0.17], [0.975, 5.403, 0.616], [0.305, 3.19, 2.747], [6.99, 1.272, 6.859]], "Hf": [[3.129, 8.058, 8.172], [0.308, 0.153, 9.862], [7.6, 9.829, 1.255], [7.563, 1.196, 3.862], [5.449, 3.472, 7.953], [2.585, 8.586, 4.614], [8.096, 9.244, 8.273], [5.119, 10.226, 9.6], [4.18, 5.791, 5.502], [9.176, 8.508, 4.646], [6.673, 6.68, 2.868], [9.282, 3.733, 5.214], [5.102, 1.781, 1.893], [5.372, 9.518, 6.246], [3.149, 3.055, 10.301], [3.016, 1.146, 7.806], [10.552, 0.027, 2.855], [7.337, 6.205, 7.162]], "N": [[9.011, 5.358, 6.362], [3.952, 9.917, 7.77], [8.066, 3.423, 0.196], [2.222, 4.89, 10.066], [5.075, 1.845, 6.698], [5.985, 8.319, 1.856], [0.633, 4.122, 4.296]], "O": [[1.843, 1.536, 9.626], [8.754, 0.694, 2.066], [8.418, 5.525, 2.403], [0.96, 1.625, 2.967], [0.738, 9.252, 4.101], [6.273, 0.065, 2.681], [9.01, 8.494, 2.239], [2.426, 1.763, 5.929], [6.381, 5.985, 0.71], [3.516, 6.112, 7.644], [4.636, 1.717, 3.761], [6.447, 0.852, 0.24], [0.897, 10.146, 1.1], [8.642, 0.464, 7.299], [4.57, 8.084, 9.713], [6.428, 10.455, 8.059], [9.113, 10.534, 4.364], [4.304, 1.406, 9.4], [10.281, 6.725, 0.44], [4.223, 7.821, 6.039], [1.014, 6.026, 2.23], [8.757, 0.142, 10.129], [1.288, 4.586, 7.02], [6.759, 5.071, 8.68], [1.86, 8.697, 6.571], [0.608, 7.023, 8.047], [9.927, 2.106, 9.15], [0.125, 3.796, 1.029], [10.122, 8.948, 9.108], [6.693, 2.86, 2.558], [5.17, 3.659, 10.11], [4.333, 9.648, 4.386], [3.437, 2.754, 1.57], [4.113, 10.414, 1.073], [5.171, 5.935, 3.797], [2.159, 9.103, 9.788], [10.025, 5.054, 9.126], [7.438, 7.583, 4.479], [9.134, 2.994, 3.227], [3.362, 3.37, 8.126], [9.45, 8.64, 6.594], [10.164, 6.87, 4.01], [6.966, 8.853, 10.089], [6.72, 8.174, 7.056], [7.124, 2.349, 8.377], [8.394, 7.164, 8.653], [3.007, 8.671, 2.467], [10.495, 2.575, 6.283], [0.721, 0.15, 7.767], [7.749, 2.445, 5.522], [2.395, 6.591, 4.652], [5.796, 4.959, 6.43], [6.758, 0.098, 5.398], [3.331, 3.966, 5.274]]}}, "run_times": ["melt and quench on the learned potential PET-MAD-S 1.6 (with VASP's single points, to correct its pressure), 6 runs (98 to 101 atoms): 3,873 to 8,260 s each on 4 vCPUs (AMD EPYC, Intel Xeon).", "r²SCAN+rVV10 relaxation in VASP, 6 runs (98 to 101 atoms): 258 to 705 s each on 16 vCPUs (AMD EPYC, Intel Xeon).", "r²SCAN response to a field in VASP, 4 runs (98 atoms): 702 to 3,566 s each on 16 vCPUs (AMD EPYC, Intel Xeon).", "r²SCAN+rVV10 force constants in VASP, 4 runs (98 atoms): 604 to 1,747 s each on 16 vCPUs (AMD EPYC).", "r²SCAN+rVV10 elastic constants in VASP, 6 runs (98 to 101 atoms): 697 to 1,368 s each on 16 vCPUs (AMD EPYC).", "HSE06 levels in VASP, 4 runs (98 atoms): 117 to 228 s each on 16 vCPUs (AMD EPYC, Intel Xeon).", "r²SCAN optical spectrum in VASP, 4 runs (98 atoms): 481 to 700 s each on 16 vCPUs (AMD EPYC)."]}